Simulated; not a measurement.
{"material": "amorphous Co₄₅B₂₂Fe₁₈Sc₁₅", "nominal_atomic_percent": {"B": 22.0, "Co": 45.0, "Fe": 18.0, "Sc": 15.0}, "how_its_cells_were_made": "The learned potential PET-OMat-S 1.0 cooled 4 melts of about 100 atoms (starting temperature 2600 to 3200 K) at 71 to 88 K/ps, with its pressure corrected to DFT's, to 45% of their starting temperature, and then to 300 K in a few ps. VASP, in r²SCAN at one k-point, with collinear spin from a ferromagnetic start, then relaxed each glass's atoms and volume at 0 K. So fast a quench leaves more disorder than a real glass has, and the composition may really crystallise or unmix.", "cell": "Number 1 of 4. One cell's values scatter about the glass's.", "atoms_in_the_cell": {"B": 22, "Co": 45, "Fe": 18, "Sc": 15}, "structure": {"method": "A learned potential's quench, relaxed in r²SCAN by VASP.", "cubic_cell_side_angstrom": 10.437, "positions_angstrom": {"B": [[3.54, 7.69, 2.7], [9.36, 9.49, 2.06], [6.26, 4.47, 2.4], [5.29, 2.77, 6.25], [8.05, 2.63, 0.11], [9.67, 6.86, 3.37], [0.15, 5.52, 7.41], [7.31, 7.96, 5.9], [0.23, 0.13, 6.73], [1.45, 0.29, 8.02], [6.78, 7.55, 2.11], [8.84, 2.8, 5.22], [7.64, 0.58, 6.92], [6.09, 7.84, 8.63], [1.75, 9.04, 1.02], [0.06, 6.06, 9.05], [2.8, 6.1, 10.11], [6.66, 6.03, 1.16], [7.48, 4.87, 7.63], [5.41, 2.45, 8.05], [0.38, 6.04, 2.24], [4.8, 4.78, 3.37]], "Co": [[4.3, 6.83, 8.82], [5.54, 4.42, 7.39], [8.35, 6.58, 5.09], [7.65, 5.91, 2.94], [6.22, 2.47, 1.12], [9.15, 0.96, 5.8], [3.14, 8.87, 4.24], [3.62, 8.04, 0.53], [2.3, 10.25, 6.13], [5.27, 8.88, 2.52], [6.34, 6.64, 7.04], [10.22, 1.96, 3.5], [8.6, 0.29, 3.49], [3.63, 1.76, 5.54], [9.06, 8.9, 5.85], [2.11, 1.76, 1.13], [0.77, 4.02, 8.58], [5.32, 2.87, 3.61], [7.66, 8.91, 9.57], [6.76, 3.44, 9.24], [5.02, 10.37, 0.73], [7.75, 4.44, 0.87], [1.32, 7.61, 10.01], [6.92, 9.17, 7.35], [0.35, 8.1, 1.96], [9.22, 4.36, 6.62], [1.7, 5.14, 5.87], [5.93, 7.74, 0.26], [3.57, 0.85, 7.9], [1.75, 1.91, 9.26], [4.89, 9.43, 9.07], [7.46, 9.4, 1.32], [0.64, 0.19, 2.0], [5.69, 0.85, 6.8], [3.09, 9.89, 2.17], [2.41, 6.32, 1.66], [4.03, 6.09, 6.59], [2.64, 10.3, 10.15], [2.36, 3.9, 0.09], [8.26, 8.3, 3.33], [3.43, 6.09, 4.12], [4.73, 0.18, 4.26], [9.07, 9.96, 7.93], [8.63, 1.01, 1.2], [0.61, 8.68, 7.31]], "Fe": [[6.92, 9.82, 4.96], [6.92, 1.74, 4.89], [3.91, 4.09, 5.25], [0.73, 5.42, 0.33], [1.96, 6.32, 8.11], [7.91, 2.9, 2.88], [6.41, 0.68, 2.67], [4.99, 6.35, 2.22], [2.65, 8.81, 8.39], [4.34, 1.97, 9.95], [2.24, 1.09, 3.74], [8.93, 4.63, 9.22], [4.15, 1.67, 2.05], [0.04, 6.87, 5.79], [7.43, 2.74, 7.02], [2.33, 7.64, 5.98], [6.75, 5.89, 9.37], [1.39, 6.82, 3.82]], "Sc": [[6.84, 4.51, 5.08], [8.74, 7.14, 7.87], [9.91, 4.59, 4.03], [1.04, 2.45, 5.99], [10.28, 3.03, 1.0], [8.91, 6.99, 0.75], [3.26, 3.73, 7.95], [9.61, 1.95, 8.45], [4.76, 4.67, 0.34], [0.45, 9.45, 4.32], [5.63, 7.27, 4.4], [2.35, 3.93, 2.92], [10.27, 9.86, 10.1], [6.85, 0.82, 9.34], [4.6, 8.9, 6.59]]}}, "density": {"method": "The volume that VASP's r²SCAN gave after the learned potential's quench.", "known_error": "Against 31 measured amorphous metals it was 3% high on average, and its root-mean-square error in a change was 9%.", "g_per_cm3": 6.67}}